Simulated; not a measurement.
{"formula": "TiPt8", "space_group": "I4/mmm", "property": "vacancy", "of": {"defect": "Ti vacancy", "charge": 0}, "method": {"name": "r²SCAN supercell, relaxed in a fixed cell", "program": "dft", "known_error": "In 25 pure metals the vacancy's energy was 0.3 eV from the measured one on average and up to 1.1 eV off; no alloy or metallic compound was checked, and of magnetic compounds only two oxides, whose O vacancies were 0.3 and 0.9 eV too high."}, "notes": ["It is in a supercell of 72 atoms that repeats every 11.4 Å.", "In the compound the chemical potential of Ti is at most its element's, and wherever it is lower, the vacancy costs less by as much.", "The values leave out spin–orbit coupling."], "structure": {"cell": {"a": 8.354, "c": 3.908}, "sites": [["Ti", "2a", 0, 0, 0], ["Pt", "8h", 0.3382, 0.3382, 0], ["Pt", "8i", 0.329, 0, 0]], "relaxed_in": "r²SCAN", "starting_structure": "a measured one from the Crystallography Open Database"}, "values": {"formation_energy_with_its_atom_put_in_its_element_eV": 4.88, "the_same_with_no_atom_moved_eV": 4.97, "element_as": "ω-Ti (space group P6/mmm, lower in r²SCAN than its usual form)", "change_of_net_moment_muB": 0.0}, "ground_state": {"method": "r²SCAN", "program": "dft", "energy_above_hull_meV_per_atom": 0, "magnetic_order": "none"}, "notes_on_the_results": {"notes": ["Relaxing moves the nearest atoms: 12 Pt by 0.03 Å inwards on average.", "A learned potential (PET-OMat) gave DFT its first guess, and found no other low minimum by pushing the atoms around this vacancy."]}, "run_times": {"this_property": ["The learned potential PET-OMat, relaxations of a supercell with a vacancy (71 atoms, 1 defect position): 28 s on 16 vCPUs (AMD EPYC).", "r²SCAN relaxation in a fixed cell, 2 runs (16 k-points, 4 steps): 27 s (71 atoms) and 31 s (72 atoms) on 16 vCPUs (AMD EPYC).", "r²SCAN single point, 5 runs: from 26 s (71 atoms, 16 k-points) to 74 s (71 atoms, 5×5×5 k-mesh) on 16 vCPUs, summing to 4.9 min.", "r²SCAN single point (9 atoms, 128 k-points): 18 s on 4 vCPUs (AMD EPYC).", "Together these used 1.7 vCPU-hours.", "Its runs, timed or not, include those on the perfect crystal, but not any shared ones behind its element's energy."]}}